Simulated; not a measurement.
{"formula": "BaFe2CmO5", "space_group": "P4/mmm", "property": "magnetic ordering temperature, exchange couplings and magnons", "method": {"name": "r²SCAN linear response, with a classical Monte Carlo", "program": "The DFT code and UppASD 6.0.2", "known_error": "On insulators it came within a fifth of the measured ordering temperature for 10 of 16 in our first test, but within a quarter for only 3 of 11 in a second, where it gave 0.5 to 5 times the measured one."}, "notes": ["These values belong to the calculated collinear order, which may well not be the real one, and another order would have others.", "The spins are turned slightly, with all the electrons free to relax, and the energy is mapped on E = −Σ J e·e over pairs of unit vectors, so a positive J favours parallel spins.", "The response is on a k-mesh of 144 points, with 192 empty bands and a smearing of 0.05 eV.", "The response leaves out the U with which the crystal was relaxed.", "The Curie–Weiss temperature is much rougher than an ordering temperature, and can have the wrong sign where couplings compete.", "For Cr, Mn, Fe and Ni, r²SCAN's couplings are about 1.1 to 1.7 times too strong (judging by Alaei et al., arXiv:2504.15764). Classical spins order too low, which partly hides that in the temperature.", "The remaining notes are on the crystal's structure and ground state.", "Nearly all the compounds of Cm from which the hull is built are copies of like elements' compounds, so a missing competing phase is likelier than usual.", "In our tests on oxides, the gap in r²SCAN with a U missed measured ones by 0.5 eV on average, and was about as often too wide as too narrow.", "r²SCAN+U can choose the wrong magnetic order, or give one to a crystal that really has none."], "caution": "Some of these results are doubtful; see the notes after them.", "values": {"neel_temperature_K": null}, "structure": {"cell": {"a": 3.969, "c": 7.553}, "sites": [["Ba", "1a", 0, 0, 0], ["Fe", "2h", 0.5, 0.5, 0.2664], ["Cm", "1b", 0, 0, 0.5], ["O", "1c", 0.5, 0.5, 0], ["O", "4i", 0, 0.5, 0.303]], "relaxed_in": "r²SCAN+U (U = 2.5 eV on Fe)", "starting_structure": "a calculated one, made by putting other elements into a structure from the Materials Project or the Crystallography Open Database, with its cell estimated from like compounds, by learned potentials and a fit to DFT's volumes"}, "ground_state": {"method": "r²SCAN+U", "program": "dft", "energy_above_hull_meV_per_atom": 17, "magnetic_order": "antiferromagnetic"}, "notes_on_the_results": {"notes": ["Because of the f moments of Cm, none of the figures below is given as a value.", "In this calculation it is an insulator. Its spins are Fe 4.27 and Cm 6.93 μB, with what they induce around them. Spin–orbit coupling is left out, and the functional describes the f moments of Cm badly, so what follows may be far from the truth.", "The chief couplings in meV, each with the first atom's number of such neighbours and how their spins lie: Fe–Cm −7.4 (2 at 3.31 Å, opposed), −5.2 (2 at 3.31 Å, parallel); Fe–Fe +79.1 (1 at 3.53 Å, parallel), −29.4 (4 at 3.97 Å, opposed), −8.4 (1 at 4.02 Å, opposed), +0.7 (4 at 5.31 Å, opposed), +1.3 (2 at 5.61 Å, parallel), +0.4 (2 at 5.61 Å, parallel); Cm–Cm −0.41 (4 at 3.97 Å, opposed).", "All of one atom's couplings add up to: Fe +218, Cm +11.2 meV. In such a sum each counts as positive where it favours this order. The model fades them out between 7 and 14 Å, and each sum is of the faded ones, though the chief couplings are given whole. Pairs that the crystal's symmetry relates have different couplings in this order, which no Heisenberg model on a rigid lattice would give. The couplings are therefore averaged for all but the magnons, and then add up to: Fe +214, Cm +2.36 meV. In the model, parallel spins lie 104 meV per spin above this order, with the structure held.", "Cooled in UppASD, the model ends in a spiral or canted state, 0.37 meV per spin below this order. That gain is 0.5% of the cooled state's energy. In that state the Fe–Cm pairs at 3.31 Å that are parallel in this order have a mean cosine of −0.11, and the Fe–Cm pairs at 3.31 Å that are opposed in this order have a mean cosine of −0.11.", "In a classical Monte Carlo (UppASD) the cooled state orders at 527 K, against 827 K in mean field. That state isn't the collinear order that was calculated. Couplings from small turns may not hold so far from the calculated order, so they suggest only that turning some spins would lower it. The Curie–Weiss temperature is −222 K for these classical spins.", "With the same couplings, quantum spins that all had one S would have mean-field and Curie–Weiss temperatures (S + 1)/S times as large as these classical ones. But the model's moments differ in size, and if the real spins do too, no such factor holds.", "The remaining notes are on the crystal's structure and ground state.", "The crystal lies 17 meV per atom above another structure of this formula, one built by analogy with a form of BaNdFe₂O₅, in space group Pmma.", "The lowest calculated mixture of competing phases rests on the fitted energy of Fe, with which that metal's compounds are usually off by 0.1 eV for each of its atoms, and seldom by over 0.3. Alloys and other metal-rich compounds of Fe are left out in r²SCAN+U, and one of them might lower the mixture."]}, "run_times": {"this_property": ["r²SCAN single point (18 atoms, 64 k-points, spin-polarised, light settings): 48 s on 4 vCPUs (Intel Xeon).", "r²SCAN single point with exchange couplings (18 atoms, 144 k-points, spin-polarised): 22 min on 16 vCPUs (Intel Xeon).", "UppASD, classical Heisenberg Monte Carlo temperature scan with the model's ground state and spin waves (6 spins and 818 couplings per cell, supercells of some thousands of spins): 24 s on 16 vCPUs (AMD EPYC).", "Together these used 6.1 vCPU-hours."]}}